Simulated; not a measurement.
{"formula": "Pu(HF2)F2", "space_group": "Cmcm", "property": "magnetic ground state among collinear orders", "method": {"name": "r²SCAN", "program": "dft", "known_error": "On compounds of Ce, Yb and the actinides in our tests, it told rightly whether a magnet has a net moment or is an antiferromagnet in 29 of 41, and gave moments to 30 of 43 that have no magnetic order."}, "notes": ["The moments are spins alone, and a site's is that within a sphere whose radius is about 0.4 of its atom's shortest bond.", "The values with spin–orbit coupling rest on a further run, with no atom moved and the spins started along c. All the others leave it out. A small change in an actinide's spin doesn't show that the coupling matters little.", "A partly filled 5f shell has several states in r²SCAN, and a calculation can end in one that is up to 0.1 eV per atom above the lowest, with another gap and another ranking of the magnetic orders.", "The moments on plutonium are the spins alone, without the orbital moment, which opposes the spin and is usually as large or larger. The real moments on plutonium, and their order, may be quite different, or they may vanish. With five 5f electrons plutonium's real moment is about 1 μB at most, and with six it is zero, so a larger spin here doesn't mean a larger real moment.", "r²SCAN puts the filled 5f levels of plutonium too high and the empty ones too low, so the real gap may be much wider than r²SCAN's, as it was by 1.5 to 2 eV in our tests of three dioxides."], "caution": "Some of these results are doubtful; see the notes after them.", "values": {"magnetic_order": "antiferromagnetic", "kind_of_order_is_decided_in_this_method": true, "net_moment_μB_per_formula_unit": 0.0, "site_moments_μB": {"Pu": [4.39, -4.39]}, "with_spin_orbit": {"sizes_of_spin_moments_μB": {"Pu": 4.23}}, "without_it_on_the_same_k_points": {"sizes_of_spin_moments_μB": {"Pu": 4.39}}, "list_of_orders": [{"order": "the ground state's order (spins opposed in none of the Pu–Pu pairs at 3.83 Å, all at 4.03 Å and all at 6.49 Å)", "energy_meV_per_magnetic_atom": -1.3}, {"order": "spins opposed in none of the Pu–Pu pairs at 3.83 Å, all at 4.03 Å and none at 6.49 Å", "energy_meV_per_magnetic_atom": -1.3}, {"order": "spins opposed in all of the Pu–Pu pairs at 3.83 Å, half at 4.03 Å and half at 6.49 Å", "energy_meV_per_magnetic_atom": -1.3}, {"order": "spins opposed in all of the Pu–Pu pairs at 3.83 Å, half at 4.03 Å and none at 6.49 Å", "energy_meV_per_magnetic_atom": -1.2}, {"order": "parallel spins", "energy_meV_per_magnetic_atom": 0}]}, "structure": {"cell": {"a": 3.835, "b": 12.62, "c": 6.905}, "sites": [["Pu", "4c", 0, 0.2179, 0.25], ["H", "4c", 0, 0.9483, 0.25], ["F", "4c", 0, 0.0367, 0.25], ["F", "4c", 0, 0.8572, 0.25], ["F", "8f", 0, 0.318, 0.5533]], "relaxed_in": "r²SCAN", "starting_structure": "a calculated one from the Alexandria database"}, "ground_state": {"method": "r²SCAN", "program": "dft", "energy_above_hull_meV_per_atom": 54}, "notes_on_the_results": {"notes": ["By their coarse meshes of k-points, the list's energies can be several meV off.", "The crystal's relaxation began in space group P2_1/m with 12 atoms in the primitive cell, and ended within 0.03 Å of the higher symmetry of space group Cmcm.", "Spins are parallel out to 3.83 Å, and opposed in all of the Pu–Pu pairs at 4.03 Å. The spins form alternating (001) layers, 3.5 Å apart.", "This is the lowest state found from 18 collinear starts. The list's distances and energies, per Pu, are from rougher runs with fewer k-points, on one structure close to the final one. With the two compared states relaxed and with the full k-points, this state lies 1.3 meV per Pu below parallel spins. The list leaves out further states, from +0.1 up."]}}